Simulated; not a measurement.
{"formula": "C28H30N4O4", "space_group": "P-1", "property": "Bader charges", "method": {"name": "r²SCAN+rVV10, with Bader's analysis of the density", "program": "our DFT code", "known_error": "In our tests on over 100 crystals, our DFT code's and VASP's mean charges of an element differed by 0.01 e in the median, and by about 0.3 e at most, in perchlorates, where our DFT code's match a calculation with all the electrons."}, "notes": ["Sites are numbered by element in the order of the structure's list, and are given only where an element's atoms differ by 0.05 e or more.", "A Bader charge is not an oxidation state: in a salt it's usually smaller, and in an alloy it also counts how the atoms share the space.", "Our own script averages the atoms' charges, and gives any maximum of the density on a bond between two like atoms of a non-metal or metalloid to those atoms.", "The remaining notes are on the crystal's structure and ground state.", "In a crystal of molecules, the gap in r²SCAN+rVV10 was typically 35 to 45% narrower than by G₀W₀ in our tests."], "values": {"mean_charges_e": {"C": 0.26, "H": 0.09, "O": -1.19, "N": -1.32}, "charges_of_unlike_sites_e": {"C1": -0.01, "C2": 1.06, "C3": -0.05, "C4": 0.0, "C5": 0.61, "C6": -0.03, "C7": -0.03, "C8": -0.01, "C9": 1.2, "C10": -0.04, "C11": 0.52, "C12": 0.02, "C13": 0.0, "C14": 0.41, "H1": 0.62, "H2": 0.12, "H3": 0.07, "H4": 0.1, "H5": 0.03, "H6": 0.05, "H7": 0.09, "H8": 0.03, "H9": 0.1, "H10": 0.04, "H11": 0.05, "H12": -0.02, "H13": 0.04, "H14": 0.0, "H15": 0.05}, "mean_basin_volumes_Å3": {"C": 9.6, "H": 6.1, "O": 16.1, "N": 14.7}}, "structure": {"cell": {"a": 6.881, "b": 9.062, "c": 9.724, "alpha": 80.67, "beta": 78.1, "gamma": 81.09}, "sites": [["C", "2i", -0.0067, 0.0365, 0.2396], ["C", "2i", 0.0448, 0.8777, 0.2509], ["C", "2i", 0.0982, 0.1174, 0.3072], ["C", "2i", 0.1579, 0.8964, 0.839], ["C", "2i", 0.1941, 0.1487, 0.8747], ["C", "2i", 0.2132, 0.7297, 0.8619], ["C", "2i", 0.2511, 0.9917, 0.8934], ["C", "2i", 0.24, 0.0416, 0.382], ["C", "2i", 0.2767, 0.8831, 0.3861], ["C", "2i", 0.301, 0.2515, 0.9299], ["C", "2i", 0.3109, 0.4608, 0.1992], ["C", "2i", 0.3016, 0.5651, 0.5358], ["C", "2i", 0.3495, 0.4096, 0.5569], ["C", "2i", 0.4533, 0.654, 0.4785], ["H", "2i", 0.0516, 0.5886, 0.2139], ["H", "2i", 0.0659, 0.2393, 0.2988], ["H", "2i", 0.0816, 0.6703, 0.8988], ["H", "2i", 0.1473, 0.6134, 0.5634], ["H", "2i", 0.3122, 0.699, 0.939], ["H", "2i", 0.2258, 0.3667, 0.9186], ["H", "2i", 0.2329, 0.3385, 0.6015], ["H", "2i", 0.3087, 0.2145, 0.0415], ["H", "2i", 0.3235, 0.0977, 0.4366], ["H", "2i", 0.3683, 0.9457, 0.9536], ["H", "2i", 0.2896, 0.6879, 0.7628], ["H", "2i", 0.375, 0.4808, 0.0856], ["H", "2i", 0.3688, 0.5351, 0.2548], ["H", "2i", 0.3619, 0.3443, 0.2383], ["H", "2i", 0.4549, 0.2513, 0.8708], ["O", "2i", 0.0994, 0.4796, 0.2241], ["O", "2i", 0.4175, 0.8113, 0.462], ["N", "2i", 0.047, 0.2117, 0.8073], ["N", "2i", 0.1884, 0.8043, 0.3221]], "relaxed_in": "r²SCAN+rVV10", "starting_structure": "a measured one from the Crystallography Open Database"}, "ground_state": {"method": "r²SCAN+rVV10", "program": "our DFT code", "energy_above_hull_meV_per_atom": 179, "magnetic_order": "none"}, "notes_on_the_results": {"notes": ["The remaining notes are on the crystal's structure and ground state.", "Its volume ends 9% smaller than in the measured structure from which it began. The calculation leaves out thermal and zero-point expansion."]}, "run_times": {"this_property": ["Our DFT code, r²SCAN+rVV10 single point with Bader charges (66 atoms, 72 k-points): 32 s on 16 vCPUs (AMD EPYC)."]}}